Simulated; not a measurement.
{"material": "amorphous Fe₈₃P₁₂Co₅", "nominal_atomic_percent": {"Co": 5.0, "Fe": 83.0, "P": 12.0}, "how_its_cells_were_made": "The learned potential PET-OMat-S 1.0 cooled 4 melts of about 100 atoms (starting temperature 1600 to 1700 K) at 17 to 56 K/ps, with its pressure corrected to DFT's, to 45% of their starting temperature, and then to 300 K in a few ps. VASP, in r²SCAN at one k-point, with collinear spin from a ferromagnetic start, then relaxed each glass's atoms and volume at 0 K. So fast a quench leaves more disorder than a real glass has, and the composition may really crystallise or unmix.", "cell": "Number 3 of 4. One cell's values scatter about the glass's.", "atoms_in_the_cell": {"Co": 5, "Fe": 85, "P": 13}, "structure": {"method": "A learned potential's quench, relaxed in r²SCAN by VASP.", "cubic_cell_side_angstrom": 10.723, "positions_angstrom": {"Co": [[6.97, 5.72, 1.57], [5.08, 7.23, 1.58], [8.01, 1.19, 8.78], [5.43, 0.91, 8.95], [1.58, 7.66, 0.59]], "Fe": [[7.25, 4.63, 3.76], [4.68, 2.14, 0.41], [3.72, 2.75, 2.74], [7.93, 1.96, 2.74], [6.44, 3.4, 1.5], [0.37, 5.8, 1.99], [8.81, 3.16, 10.39], [8.79, 9.17, 5.86], [1.08, 1.41, 6.46], [1.22, 3.64, 2.7], [6.4, 6.99, 10.03], [10.16, 7.17, 5.0], [1.0, 10.1, 2.03], [3.95, 8.24, 6.41], [1.13, 6.06, 7.41], [10.34, 1.7, 1.96], [8.56, 5.89, 8.69], [1.63, 7.91, 5.85], [9.98, 7.92, 1.36], [7.43, 7.87, 7.61], [3.46, 4.47, 4.5], [10.54, 4.39, 8.82], [5.65, 1.15, 2.33], [3.79, 7.12, 4.06], [8.26, 3.5, 7.66], [6.2, 8.58, 5.5], [5.42, 6.21, 5.92], [1.34, 7.83, 3.24], [9.16, 0.23, 3.96], [5.03, 9.89, 0.54], [1.61, 2.72, 9.15], [3.24, 8.58, 1.96], [9.08, 0.97, 6.4], [8.79, 6.45, 2.99], [6.42, 2.95, 9.46], [3.95, 9.8, 8.65], [7.87, 6.5, 5.61], [0.09, 6.68, 9.85], [9.25, 3.96, 2.26], [2.92, 9.57, 4.23], [4.03, 3.46, 9.1], [6.58, 9.47, 9.46], [6.87, 0.33, 4.78], [4.78, 5.17, 0.01], [7.28, 8.16, 1.36], [9.25, 10.21, 1.6], [3.43, 1.57, 7.63], [3.82, 7.58, 10.29], [7.05, 1.06, 0.34], [9.92, 4.72, 4.48], [5.28, 9.32, 3.25], [1.3, 0.25, 8.72], [2.16, 5.33, 9.74], [10.34, 2.19, 4.31], [1.83, 1.26, 3.64], [7.93, 8.67, 3.72], [1.46, 5.73, 4.37], [6.91, 10.32, 7.2], [4.55, 3.95, 6.75], [10.04, 7.65, 7.65], [4.96, 4.99, 2.78], [2.51, 10.17, 6.67], [10.5, 3.41, 6.55], [8.67, 7.99, 9.89], [3.39, 0.25, 1.98], [2.43, 9.8, 10.64], [2.9, 6.06, 1.81], [5.7, 2.79, 4.31], [6.31, 6.94, 3.59], [9.07, 5.71, 0.44], [2.89, 3.85, 0.79], [2.24, 3.92, 7.13], [8.17, 2.72, 5.07], [6.25, 2.0, 6.93], [0.36, 3.81, 0.42], [6.3, 5.12, 8.12], [0.06, 9.26, 10.19], [1.87, 8.14, 8.65], [3.96, 6.0, 8.3], [9.14, 9.86, 8.19], [1.76, 1.66, 0.82], [10.3, 1.04, 10.39], [4.79, 0.02, 6.12], [0.59, 10.29, 4.83], [3.4, 2.17, 5.44]], "P": [[8.55, 10.23, 10.29], [10.12, 8.92, 3.45], [10.12, 2.04, 8.35], [7.24, 10.41, 2.44], [6.68, 4.24, 5.99], [0.35, 9.61, 7.03], [3.27, 1.03, 9.82], [7.16, 4.84, 10.27], [5.24, 7.95, 8.25], [9.71, 5.5, 6.73], [4.33, 0.74, 4.03], [1.45, 3.33, 4.96], [3.1, 6.03, 6.14]]}}, "density": {"method": "The volume that VASP's r²SCAN gave after the learned potential's quench.", "known_error": "Against 31 measured amorphous metals it was 3% high on average, and its root-mean-square error in a change was 9%.", "g_per_cm3": 7.33}}